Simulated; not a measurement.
{"formula": "Ba4PtGa4", "space_group": "P4_2/nmc", "property": "plasma frequency and Fermi velocity", "method": {"name": "r²SCAN", "program": "The DFT code and BoltzTraP2 26.3.1", "known_error": "In our tests on 28 metals, its plasma frequencies missed the measured ones by 13% in the median and were mostly too high, most of all in the magnets Fe and FeSn, at 1.7 and 2.6 times the measured."}, "notes": ["BoltzTraP2 interpolated the bands from 110 irreducible k-points. The sums over the Fermi surface are at 300 K, without spin–orbit coupling. The plasma frequency is Drude's, unscreened. All electrons are taken to have one mean free path λ, which isn't calculated. Correlations that make electrons heavier are left out."], "caution": "Some of these results are doubtful; see the notes after them.", "structure": {"origin_choice": 2, "cell": {"a": 9.504, "c": 6.487}, "sites": [["Ba", "8g", 0.25, 0.0431, 0.0808], ["Pt", "2a", 0.75, 0.25, 0.75], ["Ga", "8g", 0.25, 0.6, 0.6081]], "relaxed_in": "r²SCAN", "starting_structure": "a calculated one from the Alexandria database"}, "values": {"plasma_frequency_eV": 0.68, "rms_fermi_velocity_1e5_m_per_s": 1.69, "resistivity_times_mean_free_path_1e-16_ohm_m2": 199, "lowest_plasma_frequency_eV": 0.63, "highest_plasma_frequency_eV": 0.7, "resistivity_times_mean_free_path_along_best_axis_1e-16_ohm_m2": 190, "resistivity_times_mean_free_path_along_worst_axis_1e-16_ohm_m2": 222}, "ground_state": {"method": "r²SCAN", "program": "dft", "energy_above_hull_meV_per_atom": 68, "magnetic_order": "none"}, "notes_on_the_results": {"notes": ["The plasma frequency is 0.70 eV in the ab plane and 0.63 along c, with a root mean square of 0.68. On their own k-mesh, these sums have 0.20 states per eV and atom at the Fermi level.", "The resistivity times λ is 190 × 10⁻¹⁶ Ω m² in the ab plane and 222 along c, with a harmonic mean of 199.", "In this method it has few carriers, whose number rests on a slight overlap of the bands, so these figures are only rough."]}, "run_times": {"this_property": ["r²SCAN single point with band energies, 5 runs (18 atoms, 72 k-points): from 9 s (bands at 24 k-points) to 1.9 min (bands at 320 k-points) on 16 vCPUs, summing to 3.2 min.", "BoltzTraP2, band interpolation and Boltzmann transport, 3 runs (18 atoms, 9 bands): from 2 s (48 irreducible k-points) to 3 s (110 irreducible k-points) on 4 vCPUs (Intel Xeon), summing to 8 s.", "Together these used 52 vCPU-minutes."]}}